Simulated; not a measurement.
{"formula": "BaSe2", "space_group": "C2/c", "property": "quasiparticle band gap", "method": {"name": "G₀W₀ from r²SCAN, without phonons or spin–orbit coupling, but for the values that name the coupling", "program": "dft", "known_error": "In our tests on 44 semiconductors without heavy atoms, none an oxide, G₀W₀ from r²SCAN missed the measured band gap by 0.15 eV on average, and was more often too wide."}, "notes": ["For the gap with spin–orbit coupling, each band edge is moved as the coupling moves it in r²SCAN.", "Excitons absorb light below this gap: by some tens of meV in a covalent semiconductor, by up to several tenths of an eV in an oxide, and by 1 to 4 eV where molecular ions or separate groups, such as NO₂⁻ or VO₄³⁻, hold them.", "The DFT code gives the quasiparticle levels, and our own scripts extrapolate them in plane waves and k-points and interpolate them onto a denser mesh of k-points.", "Coordinates of k are in the reciprocal axes of the conventional cell."], "caution": "Some of these results are doubtful; see the notes after them.", "values": {"band_gap_eV": 2.21, "gap_type": "indirect", "valence_top_at": "zone-boundary point k = (0.5, 0.5, −0.5)", "conduction_bottom_at": "zone-boundary point k = (1, 0, 0)", "least_direct_gap_eV": 2.27, "least_direct_gap_at": "zone-boundary point k = (0.5, 0.5, −0.5)", "numerical_error_eV": 0.05, "quasiparticle_weight_at_valence_top": 0.76, "quasiparticle_weight_at_conduction_bottom": 0.77, "gap_between_the_same_states_in_r²SCAN_eV": 1.04, "gap_between_the_same_states_with_bare_exchange_eV": 7.1, "band_gap_with_spin_orbit_eV": 2.16, "least_direct_gap_with_spin_orbit_eV": 2.23}, "structure": {"cell": {"a": 9.775, "b": 4.915, "c": 9.314, "beta": 117.87}, "sites": [["Ba", "4e", 0, 0.1279, 0.25], ["Se", "8f", 0.1567, 0.3711, 0.0271]], "relaxed_in": "r²SCAN+rVV10", "starting_structure": "a measured one from the Crystallography Open Database"}, "ground_state": {"method": "r²SCAN+rVV10", "program": "dft", "energy_above_hull_meV_per_atom": 11, "band_gap_eV": 1.03, "magnetic_order": "none"}, "notes_on_the_results": {"notes": ["G₀W₀ starts from r²SCAN without rVV10, whose gap on this structure is 1.04 eV.", "On 192 k-points, with the screening and the empty bands cut off at 100 eV, G₀W₀'s gap is an unconverged 2.19 eV. Extrapolating the mesh, from 81 and 192 points, changes that by −0.01 eV. Extrapolating the basis, by runs with harder PAW files and cutoffs of up to 260 eV on a coarser mesh, and by a remainder that is fitted to higher cutoffs in small cells, changes it by +0.02 eV. The numerical error is about ±0.05 eV, mostly from the basis.", "G₀W₀ more than doubles r²SCAN's gap, so it depends more than usual on that start. In our tests on 14 such crystals, a start from HSE06 gave 0.1 to 1.3 eV more, with a median of 0.45."]}, "run_times": {"this_property": ["G₀W₀@r²SCAN quasiparticle energies with their ground state, 3 runs (6 atoms): from 15 s (50 k-points, 491 bands, 100 eV screening cutoff) to 25 s (4 k-points, 1,925 bands, 260 eV screening cutoff) on 16 vCPUs (AMD EPYC), summing to 61 s.", "G₀W₀@r²SCAN quasiparticle energies with their ground state, 3 runs (6 atoms, 4 k-points): from 9 s (491 bands, 100 eV screening cutoff) to 33 s (994 bands, 165 eV screening cutoff) on 4 vCPUs (AMD EPYC), summing to 57 s.", "G₀W₀@r²SCAN quasiparticle energies with their ground state (6 atoms, 192 k-points, 491 bands, 100 eV screening cutoff): 54 s on 60 vCPUs (Intel Xeon).", "r²SCAN+rVV10 single point with band energies, 2 runs (6 atoms, 60 k-points): 12 s (bands at 40 k-points) and 16 s (bands at 51 k-points) on 4 vCPUs (AMD EPYC).", "r²SCAN single point, 2 runs (6 atoms): 7 s (60 k-points) and 14 s (240 k-points) on 4 vCPUs (AMD EPYC).", "r²SCAN single point with band energies, 4 runs (6 atoms, 60 k-points): from 6 s (bands at 15 k-points) to 15 s (bands at 103 k-points) on 4 vCPUs (AMD EPYC), summing to 40 s.", "r²SCAN+SOC single point with band energies (6 atoms, 60 k-points, with a search for the band edges over many further k-points): 26 s on 16 vCPUs (AMD EPYC).", "Together these used 87 vCPU-minutes."]}}